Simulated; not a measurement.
{"formula": "Fe2IrCl8", "space_group": "Cm", "property": "orbital make-up of the electronic states", "method": {"name": "r²SCAN+U+rVV10 (U = 2.5 eV on Fe), with Löwdin's projections of the states", "program": "our DFT code", "known_error": "In our tests on eleven compounds of Cr to Ni, VASP's U, which acts on other orbitals than our DFT code's, gave the d states 1 to 9 points more of the valence edge, in one made the lowest empty state another band's, and moved the d states' centre up by up to 0.4 eV and the anion's p down by up to 0.6 in the five where those were compared, while another choice of orbitals often changes a share by 10 to 60% of itself."}, "notes": ["Our DFT code projects the states on free atoms' orbitals, made orthogonal by Löwdin's method, and our own script averages over energy, so counts and shares are approximate.", "A shell's centre is the mean energy of the middle 80% of its filled states, over all its element's atoms, and its marks are the means around their 10% and 90% points. Its count includes its share of the bonds, so a formally empty shell has one too.", "Energies are from the valence-band top, and states are counted down to −12 eV, or −17 for Cl 3p. A shell may have gaps between its marks, so its centre is a mean and needn't be a level. Weight in a distant band can pull a mark far out, and the centre too.", "The U lowers the filled states of the shell that it acts on and raises the empty ones, so these figures depend on its size.", "The shares of the highest filled and the lowest empty state are means over any states that are degenerate with them. Those within 0.3 eV can differ, since a flatter band nearby can outweigh that state.", "The rest of the states lies in shells that aren't named, such as most elements' outer s, or in no orbital, as between the atoms. Most metals' empty p shells aren't projected on, so their neighbours' counts and shares take in part of that weight.", "These states are calculated without spin–orbit coupling, which would split Ir 5d.", "The remaining notes are on the crystal's structure and ground state.", "In our tests on five chlorides and bromides, the gap in r²SCAN with a U was up to 1.5 eV too narrow.", "r²SCAN+U+rVV10 can choose the wrong magnetic order, or give one to a crystal that really has none.", "With a U, an order of the d orbitals can distort a crystal far more than it really does."], "caution": "The crystal's structure or ground state is in some doubt; see the notes after the results.", "structure": {"cell": {"a": 13.122, "b": 6.914, "c": 5.989, "beta": 90.46}, "sites": [["Fe", "2a", 0, 0, 0], ["Fe", "2a", 0.3192, 0, 0.8604], ["Ir", "2a", 0.1478, 0, 0.4288], ["Cl", "2a", 0.3048, 0, 0.2458], ["Cl", "2a", 0.4803, 0, 0.7603], ["Cl", "2a", 0.8411, 0, 0.0868], ["Cl", "2a", 0.9921, 0, 0.6209], ["Cl", "4b", 0.083, 0.2416, 0.1847], ["Cl", "4b", 0.2155, 0.2324, 0.6705]], "relaxed_in": "r²SCAN+U+rVV10 (U = 2.5 eV on Fe)", "starting_structure": "a calculated one from the Alexandria database"}, "values": {"filled_shells": {"Fe 3d": {"electrons_per_atom": 6.0, "centre_eV": -4.9, "lower_mark_eV": -7.4, "upper_mark_eV": -0.9}, "Ir 5d": {"electrons_per_atom": 7.4, "centre_eV": -2.49, "lower_mark_eV": -5.4, "upper_mark_eV": -0.3}, "Cl 3p": {"electrons_per_atom": 5.4, "centre_eV": -3.09, "lower_mark_eV": -5.4, "upper_mark_eV": -1.1}}, "shares_within_0.3_eV_of_the_valence_band_top_percent": {"Ir 5d": 35, "Fe 3d": 33, "Cl 3p": 31, "the rest": 1}, "shares_within_0.3_eV_of_the_conduction_band_bottom_percent": {"Fe 3d": 78, "Cl 3p": 17, "Ir 5d": 4, "the rest": 2}, "shares_of_the_highest_filled_state_percent": {"Fe 3d": 81, "Cl 3p": 12, "Ir 5d": 5, "the rest": 2}, "shares_of_the_lowest_empty_state_percent": {"Fe 3d": 71, "Cl 3p": 17, "Ir 5d": 10, "the rest": 2}}, "ground_state": {"method": "r²SCAN+U+rVV10", "program": "our DFT code", "energy_above_hull_meV_per_atom": 108, "magnetic_order": "antiferromagnetic"}, "notes_on_the_results": {"notes": ["The remaining notes are on the crystal's structure and ground state.", "The crystal's relaxation began in space group C2/m with 11 atoms in the primitive cell, and didn't keep that symmetry.", "The electrons with a U may settle in several states, and this is the lowest that a search found in this cell."]}, "run_times": {"this_property": ["Our DFT code, r²SCAN+U+rVV10 single point with density of states (22 atoms, 75 k-points, 400-point k-mesh for the density of states, spin-polarised): 4.2 min on 16 vCPUs (Intel Xeon)."]}}